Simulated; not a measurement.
{"formula": "BiInO3", "space_group": "Pnma", "property": "lattice thermal conductivity", "of": {"temperature_K": 300}, "method": {"name": "the phonons' Boltzmann equation with three-phonon, four-phonon and isotope scattering, and wave-like tunnelling between branches, on forces from r²SCAN", "program": "The DFT code, phono3py 4.13 and FourPhonon 1.3, with our own scripts for the force constants", "known_error": "In our test of r²SCAN near 300 K on 7 crystals with such strongly damped phonons, it was typically a factor of 1.4 from the measured value, and mostly too low."}, "notes": ["The crystal is taken as perfectly ordered, and any mixing of its elements on one kind of site, as in a solid solution, would usually lower the conductivity, and greatly if their masses differ widely.", "The conductivity is a mean over directions, for the perfect lattice as it is at 0 K, whether or not that survives to this temperature.", "The force constants were fitted to the forces in 70 randomly displaced supercells, with Born charges found by perturbation theory with r²SCAN.", "The strongest bonds set the cubic forces' share, which says little of a loosely held atom.", "The carriers' medians are weighted by the heat that each mode carries, and that of the free path needn't be the product of the other two. These medians follow whichever modes still carry the heat, so more scattering can raise them.", "Branches are counted from the lowest at each wavevector.", "The phonons' mesh has 315 wavevectors, and a listed mode's share of the heat is that of all its equivalent wavevectors together. The modes nearest Γ also stand for the longer waves that the mesh misses, so their shares, and those of the lowest frequencies, depend on the mesh. The four-phonon rates are sampled at random, so the lifetime and share of a mode that is scattered mostly that way can be far off.", "Tunnelling between branches is in the conductivity, and is left out of the shares of the heat and of the medians. Tunnelling isn't calculated again for any figure in grains, with one isotope or without four-phonon scattering.", "The grains' walls are taken to scatter every phonon.", "Wavevectors q are in the reciprocal axes of the conventional cell.", "The vibrations are calculated without spin–orbit coupling, which can shift them with such heavy atoms.", "The remaining notes are on the crystal's structure and ground state.", "A real form can lie above another if it is made at high pressure or temperature. DFT can also misrank two forms, as r²SCAN puts rutile above anatase, and hcp Co above bcc.", "With spin–orbit coupling a gap in r²SCAN is usually too narrow, so it needn't be nearer the real one than the gap without."], "caution": "Some of these results are doubtful; see the notes after them.", "values": {"conductivity_W_per_m_K": 2.7, "conductivity_by_axis_W_per_m_K": {"a": 2.5, "b": 2.7, "c": 2.8}, "isotopically_pure_conductivity_W_per_m_K": 2.7, "conductivity_in_100_nm_grains_W_per_m_K": 2.1, "lattice_thermal_diffusivity_mm2_per_s": 1.0, "isochoric_heat_capacity_MJ_per_m3_K": 2.55, "heat_carriers": {"median_free_path_nm": 16, "median_speed_km_per_s": 2.2, "median_lifetime_ps": 7.4, "percent_of_heat_capacity_that_carries_half_the_heat": 0.62}, "frequency_below_which_heat_is_carried_cm-1": {"50%": 44, "90%": 195}, "percent_of_heat_by_frequency_cm-1": {"0 to 50": 54, "50 to 100": 18, "100 to 150": 10, "150 to 200": 8, "200 to 250": 3, "250 to 300": 2, "over 300": 5}, "percent_of_heat_by_branch": {"1": 17, "2": 21, "3": 19, "4": 1, "5": 3, "6": 2, "7 to 60": 35}, "modes_that_carry_the_most_heat": [{"branch": 3, "at": "q = (0, 0, 1/9)", "equivalent_wavevectors": 2, "frequency_cm-1": 33, "speed_km_per_s": 4.8, "lifetime_ps": 46, "percent_of_heat": 7.2}, {"branch": 3, "at": "q = (1/7, 0, 0)", "equivalent_wavevectors": 2, "frequency_cm-1": 40, "speed_km_per_s": 4.8, "lifetime_ps": 23, "percent_of_heat": 4.7}, {"branch": 2, "at": "q = (0, 0, 1/9)", "equivalent_wavevectors": 2, "frequency_cm-1": 19, "speed_km_per_s": 2.7, "lifetime_ps": 74, "percent_of_heat": 3.7}, {"branch": 2, "at": "q = (0, 1/5, 0)", "equivalent_wavevectors": 2, "frequency_cm-1": 23, "speed_km_per_s": 2.8, "lifetime_ps": 45, "percent_of_heat": 3.2}, {"branch": 2, "at": "q = (1/7, 1/5, 1/9)", "equivalent_wavevectors": 8, "frequency_cm-1": 34, "speed_km_per_s": 2.4, "lifetime_ps": 18, "percent_of_heat": 2.6}, {"branch": 1, "at": "q = (0, 1/5, 0)", "equivalent_wavevectors": 2, "frequency_cm-1": 23, "speed_km_per_s": 2.7, "lifetime_ps": 38, "percent_of_heat": 2.5}, {"branch": 1, "at": "q = (1/7, 0, 1/9)", "equivalent_wavevectors": 4, "frequency_cm-1": 27, "speed_km_per_s": 2.5, "lifetime_ps": 28, "percent_of_heat": 2.4}, {"branch": 3, "at": "q = (0, 1/5, 0)", "equivalent_wavevectors": 2, "frequency_cm-1": 37, "speed_km_per_s": 4.0, "lifetime_ps": 16, "percent_of_heat": 2.3}], "heat_capacity_weighted_anharmonic_linewidth_percent_of_frequency": 4.3, "cubic_forces_at_classical_thermal_displacements_percent_of_harmonic": 17, "four_phonon_percent_of_heat_carrying_phonons_scattering": 23, "tunnelling_percent_of_conductivity": 20}, "structure": {"cell": {"a": 6.038, "b": 8.125, "c": 5.6}, "sites": [["Bi", "4c", 0.0409, 0.25, 0.4881], ["In", "4a", 0, 0, 0], ["O", "4c", 0.4548, 0.25, 0.6327], ["O", "8d", 0.1842, 0.5576, 0.6701]], "relaxed_in": "r²SCAN", "starting_structure": "a calculated one from the Materials Project"}, "ground_state": {"method": "r²SCAN", "program": "dft", "energy_above_hull_meV_per_atom": 36, "magnetic_order": "none"}, "notes_on_the_results": {"notes": ["The conductivity would be 34% higher without four-phonon scattering, and unchanged in the relaxation-time approximation.", "Our own correction for the longest sound waves, which phono3py's mesh samples poorly, gives 13% of the conductivity.", "At 300 K its phonons are strongly damped. Heat then also shifts their frequencies, which is left out, and can change the value by a third or more.", "A separate calculation of its harmonic spectrum, by frozen waves, found no imaginary mode at its own wavevectors.", "The remaining notes are on the crystal's structure and ground state.", "Another structure of this formula, one from the Materials Project in space group Pna2_1, lies 8 meV per atom below the crystal.", "Without spin–orbit coupling, a wide gap in r²SCAN of an oxide of Bi is typically within about 10% of the measured edge of absorption."]}, "run_times": {"this_property": ["Drawing of randomly displaced supercells: 2 s on 4 vCPUs (AMD EPYC).", "r²SCAN single point, 72 runs: from 8 s (60 atoms, 6 k-points) to 29 s (100 atoms, 4 k-points) on 16 vCPUs, summing to 19 min.", "r²SCAN single point, 2 runs (60 atoms, 4 k-points): 17 to 19 s each on 4 vCPUs (AMD EPYC).", "r²SCAN DFPT permittivity and Born charges with their ground state (20 atoms, 36 k-points, further k-points of its own for the field's response): 21 s on 16 vCPUs (AMD EPYC).", "phono3py and FourPhonon, phonon Boltzmann transport with three-phonon scattering and randomly sampled four-phonon processes, after a fit of force constants to given forces (20 atoms, 315 three-phonon q-points): 5.1 min on 16 vCPUs (AMD EPYC).", "Together these used 6.6 vCPU-hours."]}}